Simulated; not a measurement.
{"formula": "Y3InSe6", "space_group": "Cmc2_1", "property": "refractive index and optical absorption", "method": {"name": "r²SCAN+rVV10 by independent particles, moved to HSE06's gap, without excitons, local fields, phonons or spin–orbit coupling", "program": "dft", "known_error": "In our tests on 54 crystals with direct gaps over 1.2 eV, it missed the refractive index measured below the gap by 3% on average, while Abbe numbers were about a quarter too high, and absorption near the edge was often only half the measured."}, "notes": ["The onsets share the error of HSE06's gap. In our tests on 150 semiconductors to which it gave 1 to 4 eV, HSE06 missed the measured gap by 0.3 eV on average, and was up to about 1 eV too narrow in ionic ones.", "Coordinates of k are in the reciprocal axes of the conventional cell.", "The remaining notes are on the crystal's structure and ground state.", "The gap in r²SCAN+rVV10 is typically 20 to 30% too narrow, by our tests."], "caution": "The crystal's structure or ground state is in some doubt; see the notes after the results.", "values": {"refractive_index_at_long_wavelengths": 2.64, "electronic_permittivity": 6.96, "refractive_index_at_589_nm": 2.87, "refractive_index_at_589_nm_by_polarisation": {"along a": 2.87, "along b": 2.8, "along c": 2.93}, "birefringence_at_long_wavelengths": 0.101, "birefringence_at_589_nm": 0.123, "abbe_number": null, "onset_of_direct_absorption_at_1_per_μm_eV": 2.65, "onset_above_band_gap_eV": 0.34, "onset_of_direct_absorption_at_10_per_μm_eV": 3.27, "direct_absorption_at_589_nm_per_μm": 0, "efficiency_of_an_ideal_solar_cell_0.5_μm_thick_by_direct_absorption_percent": 8.7}, "structure": {"cell": {"a": 11.173, "b": 13.891, "c": 6.84}, "sites": [["Y", "4a", 0, 0.0941, 0], ["Y", "8b", 0.1849, 0.4024, 0.0973], ["In", "4a", 0, 0.2962, 0.6238], ["Se", "4a", 0, 0.2788, 0.2528], ["Se", "4a", 0, 0.4662, 0.7928], ["Se", "8b", 0.1632, 0.0355, 0.2962], ["Se", "8b", 0.1743, 0.2271, 0.8297]], "relaxed_in": "r²SCAN+rVV10", "starting_structure": "a calculated one from the Alexandria database"}, "ground_state": {"method": "r²SCAN+rVV10", "program": "dft", "energy_above_hull_meV_per_atom": 16, "magnetic_order": "none"}, "notes_on_the_results": {"notes": ["Every transition is moved up by 0.48 eV, which makes the least direct gap 2.49 eV, as in HSE06. The band gap in HSE06 is 2.31 eV, and without phonons nothing is absorbed between the two.", "The transition across r²SCAN+rVV10's least direct gap, at the zone-boundary point k = (0, 1, 0), is forbidden or nearly so: its Kane energy 2|p|²/m is under 0.01 eV. The first transition at that point whose mean Kane energy is 1 eV or more lies 0.49 eV higher.", "Some polarisation reaches 1 per μm at 2.62 eV, and at 2.80 eV all of them do, a spread of 0.18 eV. By axis, it is first reached at 2.62 eV along a, 2.66 eV along b and 2.80 eV along c.", "Up to 9 eV, the mean ε₂, smoothed by 0.1 eV, has peaks of 8.6 at 4.1 eV and 11 at 5.7 eV.", "The mean index rises by 0.2593 from 656 to 486 nm, for an Abbe number of 7.2, which doesn't count, since the crystal absorbs at or near those wavelengths.", "Sunlight (AM1.5G) offers 8.8 mA/cm² above the band gap of 2.31 eV, of which a film 500 nm thick on a mirror, with no reflection at its front, absorbs 4.7 by direct transitions. With only the radiative loss of a perfect absorber with that gap, a film's efficiency would be 8.7%.", "The remaining notes are on the crystal's structure and ground state.", "Another structure of this formula, one built by analogy with a form of Gd₃InSe₆, in space group Pnnm, lies 15 meV per atom below the crystal."]}, "run_times": {"this_property": ["HSE06 single point with band energies (20 atoms, 16 k-points, bands at 3 k-points): 66 s on 16 vCPUs (AMD EPYC).", "r²SCAN+rVV10 single point with independent-particle optics (20 atoms, 36 k-points, 268 bands, k·p interpolation between the k-points): 2.6 min on 4 vCPUs (AMD EPYC).", "r²SCAN+rVV10 single point with independent-particle optics (20 atoms, 36 k-points, 1 k-point for the optics, 66 empty bands): 81 s on 4 vCPUs (AMD EPYC).", "Together these used 33 vCPU-minutes."]}}